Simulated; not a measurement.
{"formula": "CeNiB4", "space_group": "I4/mmm", "property": "relaxed structure and formation energy", "method": {"name": "r²SCAN", "program": "dft", "known_error": "On alloys and other crystals with few anions or none in our tests, it missed measured formation enthalpies by 0.05 eV per atom and volumes by 1.5% on average."}, "notes": ["A learned potential took the relaxation's first steps, and DFT finished it. No distortion of lower symmetry was looked for, except any that an order of spins or orbitals brings, so the crystal may be unstable against one.", "The hull is built from a list of measured and predicted phases of these elements, in the same method. Most of those were relaxed by a learned potential and then loosely by DFT, which in a few left the potential's cell as it was.", "In our tests the cohesive energies of 22 transition metals missed by 0.4 eV per atom on average, and a compound carries its elements' errors in proportion.", "The states at the Fermi level are averaged over about 0.1 eV.", "A label such as Ce1 counts that element's sites, in the structure's order.", "The formation energy is relative to fcc Ce, ferromagnetic fcc Ni and α-rhombohedral B.", "r²SCAN leaves the 4f electron of trivalent Ce at the Fermi level, which can make an insulator a metal. A partly filled 4f shell has several states in r²SCAN, and a calculation can end in one that is up to 0.1 eV per atom above the lowest.", "This is the lowest state found from ten collinear starts."], "values": {"formation_energy_eV_per_atom": -0.613, "energy_above_hull_meV_per_atom": 0, "cohesive_energy_eV_per_atom": 6.18, "band_gap_eV": 0.0, "states_at_fermi_level_per_eV_per_atom": 0.69, "unenhanced_sommerfeld_coefficient_mJ_per_K2_per_mol_of_atoms": 1.63, "density_g_per_cm3": 6.5, "volume_Å3_per_atom": 10.31, "magnetic_order": "none", "dimensions_of_bonding": 3, "is_polar": false, "nearest_neighbours_Å": {"B–B": 1.7, "Ni–B": 2.1, "Ce–B": 2.81}, "neighbours": {"Ce1": "16 B (8 at 2.82 and 8 at 2.87 Å), 4 Ni at 2.98 Å and 4 Ce at 3.82 Å", "Ce2": "16 B (4 at 2.81, 8 at 2.84 and 4 at 2.89 Å), 4 Ni at 3.08 Å and 5 Ce (1 at 3.46 and 4 at 3.82 Å)", "Ni": "6 B (2 at 2.10 and 4 at 2.21 Å), 2 Ni at 2.44 Å and 4 Ce (2 at 2.98 and 2 at 3.08 Å) [2 more B at 2.95 Å]", "B1": "4 B (1 at 1.70 and 3 at 1.76 Å), 1 Ni at 2.10 Å and 4 Ce (2 at 2.84 and 2 at 2.87 Å)", "B2": "3 B (1 at 1.71 and 2 at 1.76 Å), 2 Ni at 2.21 Å and 4 Ce (1 at 2.81, 2 at 2.82 and 1 at 2.89 Å)"}, "lowest_mixture_of_other_formulas": [{"formula": "CeB4", "space_group": "P4/mbm", "share_of_atoms": 0.739, "formation_energy_eV_per_atom": -0.666, "structure_is_from": "the Materials Project"}, {"formula": "CeNi12B6", "space_group": "Cmc2_1", "share_of_atoms": 0.216, "formation_energy_eV_per_atom": -0.399, "structure_is_from": "the Materials Project"}, {"formula": "CeNi4B", "space_group": "Imma", "share_of_atoms": 0.045, "formation_energy_eV_per_atom": -0.428, "structure_is_by_analogy": true}], "energy_above_that_mixture_meV_per_atom": -16}, "structure": {"cell": {"a": 7.599, "c": 8.573}, "sites": [["Ce", "4d", 0, 0.5, 0.25], ["Ce", "4e", 0, 0, 0.2984], ["Ni", "8i", 0.2268, 0, 0], ["B", "16l", 0.2248, 0.3884, 0], ["B", "16m", 0.2338, 0.2338, 0.1525]], "relaxed_in": "r²SCAN", "before_relaxation": {"source": "a calculated one from the Materials Project", "space_group": "I4/mmm", "cell": {"a": 7.614, "c": 8.574}, "sites": [["Ce", "4d", 0, 0.5, 0.25], ["Ce", "4e", 0, 0, 0.2994], ["Ni", "8i", 0.2283, 0, 0], ["B", "16l", 0.2256, 0.3886, 0], ["B", "16m", 0.2342, 0.2342, 0.1527]]}}, "notes_on_the_results": {"notes": ["Learned potentials relaxed some other structures of this formula and put them higher, and DFT didn't calculate them. The nearest is in space group Pbam, and is estimated to lie about 120 meV per atom higher.", "The relaxed crystal is itself among the listed phases, one from the Materials Project, and the Materials Project or the COD lists a sample in its space group."]}, "run_times": {"relaxation_and_ground_state": ["The learned potential PET-OMat, first guess at the structure, which DFT may not use (24 atoms): 13 s on 4 vCPUs (AMD EPYC).", "r²SCAN single point, 2 runs (24 atoms): 39 s (192 k-points, light settings) and 91 s (45 k-points, spin-polarised) on 4 vCPUs (AMD EPYC).", "r²SCAN single point, 13 runs: from 18 s (24 atoms, 7×7×7 k-mesh) to 3.8 min (24 atoms, 192 k-points, spin-polarised, light settings) on 16 vCPUs (AMD EPYC), summing to 22 min.", "r²SCAN relaxation (24 atoms, 192 k-points, 6 steps): 50 s on 16 vCPUs (AMD EPYC).", "r²SCAN single point with band energies (24 atoms, 192 k-points, bands at 94 k-points): 23 s on 16 vCPUs (AMD EPYC).", "Together these used 6.3 vCPU-hours."]}}